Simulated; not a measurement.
{"title": "First ligand exchange, on hydroxylated monoclinic HfO₂(-111), with 2.3 terminal OH, 2.3 bridging OH and 2.3 H₂O per nm²: ZrCl₄ binds at O–H and loses Cl as HCl", "sort": "first ligand exchange", "process": "Steps of this sort occur in a precursor's half-cycle of atomic layer deposition. These molecules and this surface are one of many combinations that were calculated for comparison, and need not be a working process.", "equation": "O–H* + ZrCl₄ → O–ZrCl₃* + HCl", "notation": "A star marks what is bound to the surface.", "surface": "hydroxylated monoclinic HfO₂(-111), with 2.3 terminal OH, 2.3 bridging OH and 2.3 H₂O per nm²", "molecules": ["ZrCl₄, zirconium tetrachloride", "HCl, hydrogen chloride"], "series": [{"series": "on several surfaces: ZrCl₄ binds at X–H and loses Cl as HCl", "what_changes": "the surface", "here": "hydroxylated monoclinic HfO₂(-111), with 2.3 terminal OH, 2.3 bridging OH and 2.3 H₂O per nm²"}, {"series": "on hydroxylated monoclinic HfO₂(-111), with 2.3 terminal OH, 2.3 bridging OH and 2.3 H₂O per nm²: MCl₄ binds at O–H and loses Cl as HCl", "what_changes": "the central atom M", "here": "Zr"}, {"series": "on hydroxylated monoclinic HfO₂(-111), with 2.3 terminal OH, 2.3 bridging OH and 2.3 H₂O per nm²: ZrL₄ binds at O–H and loses L as HL", "what_changes": "the ligand L", "here": "Cl"}], "method": {"slab": "The slab was cut from the bulk crystal, with 3 trilayers, of which the lowest is held. Water was partly split on it, at places that were sought with the learned potential PET-MAD and ranked in r²SCAN+rVV10. Its back has the same ending, which is held too. The cell has r²SCAN+rVV10's own lattice constants. For this record DFT relaxed all but the 54 held atoms of the slab's 144 (Hf₃₆H₂₄O₈₄), in a periodic cell of 11.87 by 12.09 Å at 114° (1.31 nm²) that is 27.5 Å high. Any DFT that went into making the slab beforehand, as for its lattice constants, was done in our DFT code, another plane-wave PAW code.", "dft": "Plane-wave PAW DFT in VASP 6.6.1, with a cutoff of 500 eV, the Γ point alone, Gaussian smearing of 0.01 eV and a dipole correction. Each gas is one molecule in a box, at the same cutoff. The PAW datasets are VASP's Cl_h, H_GW, Hf_sv_GW, O_GW_new and Zr_sv_GW, whose projectors are applied in real space on slabs. Structures were converged on r²SCAN+rVV10's own forces, to 0.03 eV/Å unless a doubt says otherwise, by our optimiser, in which a learned potential only chooses the next point. Each energy is then a single point from a fresh start, with its total moment held at a whole number. Where a closed shell on a slab had orbitals that polarise easily, or a narrow gap, a start with opposed moments was tried too, and a triplet if that won, if the gap was narrow or, in r²SCAN+rVV10, if one atom had filled and empty levels close together. A molecule with a small gap was tried at other total moments. Other methods began from r²SCAN+rVV10's moments, and on a slab kept an open shell's total. The lowest state is given, and that search can miss a lower one. The values in HSE06-D3(BJ), rev-vdW-DF2 and RPBE are such single points on r²SCAN+rVV10's structures, and not those methods' own minima or saddles. RPBE has no dispersion term, so can put a state that dispersion binds, as it does a large adsorbed molecule, far too high. Short launches in RPBE start each run, seed its spins, and print the charges of r²SCAN+rVV10's orbitals, which they then hold still. Their energies and forces, of which VASP can warn, aren't used.", "search": "Paths were searched with the potential PET-MAD (PET-MAD-S 1.6, learned from r²SCAN without spin), with D3(BJ) added. From 30 choices of reacting atoms it relaxed 210 poses with the bonds half made, tried to climb from 42 of them to saddles, and drove the bonds from 20 other starts, and found 12 paths, repeats included. The choices were of these sorts: at an OH₂ bonded to one Hf, with that group's own hydrogen; at an OH bonded to one Hf, with that group's own hydrogen; at an OH bonded to two Hf, with that group's own hydrogen; at an OH₂ bonded to one Hf, with the proton of a neighbour, an OH bonded to one Hf; at an OH bonded to two Hf, with the proton of a neighbour, an OH bonded to one Hf; at an OH₂ bonded to one Hf, with the proton of a neighbour, an OH bonded to two Hf; at an OH bonded to one Hf, with the proton of a neighbour, an OH₂ bonded to one Hf; at an OH bonded to one Hf, with the proton of a neighbour, an OH bonded to two Hf; and 5 more. A second learned potential made 181 further searches for saddles and relaxed 200 poses of the adsorbed gas. 8 of the lowest paths were then tried in DFT. A path, or another reaction altogether, may exist.", "zero_point_terms": "They are harmonic, from the vibrations of 12 atoms at and around the reacting bonds, with all the others held. Each is for r²SCAN+rVV10's own states, and needn't suit a method whose value is between others. DFT's are from central differences of 0.03 Å, which soften the turning of an X–H, so that a free H₂'s or HF's reads up to about 200i cm⁻¹. "}, "known_errors": ["This sort of step missed our check against measurements. Against 4 measured apparent activation energies, of silanes with silica's OH and of water with Al–CH₃, with zero-point terms added, r²SCAN+rVV10 was off by 0.27 eV on average (31% of their mean size), and too low in 2. On the same structures the error was 0.26 eV (30%) in HSE06-D3(BJ), 0.28 eV (33%) in rev-vdW-DF2, 0.48 eV (56%) in RPBE. Of 5 differences over 0.3 eV between those cases, r²SCAN+rVV10 had the right sign in 3, and was off by 0.45 eV (55%) on average. One reference was measured in supercritical CO₂, and one is our slope through two measured rates. No barrier of a metal precursor, or on a nitride, was checked. As a rough test of energies, one molecule's ligand exchanges in r²SCAN+rVV10 released this share of a whole cycle's measured heat, which includes the film's condensation: 72% for Al₂O₃. These checks, and any counts of repeated searches, are from calculations in our DFT code, another code. On our DFT code's structures for 81 cases, VASP's barriers and energies differed from that code's by a mean 0.016 eV in r²SCAN+rVV10 (1.4% of their mean size), by 0.009 eV or less in HSE06-D3(BJ) and RPBE (under 1%), and by 0.031 eV in rev-vdW-DF2 (3%). In the 38 quickest of 64 cases that were repeated whole, r²SCAN+rVV10's values differed by a median 0.013 eV (1%). But three of those searches ended with another path or site, and had values up to fourfold, or 1.5 eV, apart.", "In 97 random steps of this kind, searched with one potential, a second search with twice the tries found a path more than 0.1 eV lower, or one with no barrier, in 16, where barriers averaged 0.9 eV. Three slower ones hadn't ended, and neither search can find a mechanism that wasn't among its routes.", "In our DFT code, a finer k-mesh moved barriers and reaction energies by under 0.01 eV on average (under 1%), and by 0.17 eV at most.", "Energies are electronic ones, extrapolated to no smearing, with no zero-point, thermal or entropy terms and no spin–orbit coupling. They hold for this slab and coverage, and the slab's size wasn't varied for this case."], "reacting_bonds": {"where_the_product's_search_began": "at an OH bonded to one Hf, with the proton of a neighbour, an OH₂ bonded to one Hf", "bonds_to_form": ["H140–Cl147", "Zr145–O130"], "bonds_to_break": ["O134–H140"], "bonds_free_to_break_or_stay": ["Zr145–Cl147"]}, "outcome": "No path for this step was found, so the barrier is unknown. One search ended thus: “The search hadn't ended after 324 DFT calculations.” The product is the lowest that a separate search with the potential found, relaxed by DFT.", "values": [{"quantity": "barrier", "definition": "No path was found.", "eV": null}, {"quantity": "adsorption energy", "definition": "The energy of the adsorbed complex less that of the reactants apart. It's negative where the gas binds. The value includes a change of the surface's own, in which O135–H137 parted. Places near the reacting sites were searched, and DFT also began from the lowest pose of a separate search over the whole face.", "eV": {"r²SCAN+rVV10": -2.78, "HSE06-D3(BJ)": -2.97, "rev-vdW-DF2": -2.31, "RPBE": -0.41}}, {"quantity": "reaction energy", "definition": "The energy of the products apart less that of the reactants apart. It's negative where the step releases energy.", "eV": {"r²SCAN+rVV10": -1.85, "HSE06-D3(BJ)": -2.09, "rev-vdW-DF2": -1.52, "RPBE": -0.21}}], "notes": ["HSE06-D3(BJ)'s exact exchange is on VASP's coarser grid (PRECFOCK = Fast). "], "states": {"about": "All of these are r²SCAN+rVV10's, unless a key names another method. An atom's number is its place in the cell, and a bonded neighbour is any atom within about 1.3 times the sum of the covalent radii, which at a saddle can be a mere contact. Energies count from the surface before the step, with any arriving gas far away. Stiff vibrations are the harmonic ones above 1300 cm⁻¹, of the atoms around the reacting bonds alone. A slab's gap and edges are those of the whole thin slab at its k-points, surface states and underside included, so they aren't the material's own. Where a molecule has no bound empty level, its LUMO is a state of its box. The dipole is the whole cell's, and is positive where its positive end is on top. Bader's charges are from VASP's smooth valence density, in basins that critic2 found, and in tests lay up to 0.23 e from those of our DFT code (about 6% of Si's, and 10% of H's). ", "in_order": [{"state": "the surface before the step", "is": "a minimum", "lengths_Å": {"O134–H140": 0.97}, "stiff_vibrations_per_cm": [1657, 2883, 3713, 3801], "bonded_neighbours_Å": {"O130": "H142 0.96, Hf103 2.09", "O134": "H140 0.97, H138 1.01, Hf112 2.28", "H140": "O134 0.97"}, "bader_charges_e": {"O130": -1.3, "O134": -1.33, "H140": 0.67}, "gap_eV": {"r²SCAN+rVV10": 4.82, "HSE06-D3(BJ)": 5.85}, "band_edges_from_the_vacuum_eV": {"r²SCAN+rVV10": {"highest_filled": -6.56, "lowest_empty": -1.74}, "HSE06-D3(BJ)": {"highest_filled": -7.28, "lowest_empty": -1.43}}, "dipole_e_Å": 0.0}, {"state": "the arriving gas", "is": "a molecule of ZrCl₄", "lengths_Å": {"Zr145–Cl147": 2.32}, "bonded_neighbours_Å": {"Zr145": "Cl148 2.32, Cl147 2.32, Cl146 2.32, Cl149 2.32", "Cl147": "Zr145 2.32"}, "bader_charges_e": {"Zr145": 2.34, "Cl147": -0.59}, "homo_lumo_gap_eV": {"r²SCAN+rVV10": 5.3, "HSE06-D3(BJ)": 6.2}}, {"state": "the adsorbed complex", "is": "a minimum off the path, the lowest that was found with the gas whole, which may lie at another site", "energy_eV": -2.78, "lengths_Å": {"Zr145–Cl147": 2.46, "Zr145–O122": 2.13, "Zr145–O135": 2.19}, "stiff_vibrations_per_cm": [1667, 2762, 3677, 3764], "bonded_neighbours_Å": {"O122": "Zr145 2.13, Hf101 2.16, Hf113 2.30, Hf116 2.44", "O135": "H141 0.97, Zr145 2.19, Hf113 2.21", "Zr145": "O122 2.13, O135 2.19, Cl148 2.39, Cl146 2.42, Cl147 2.46, Cl149 2.55", "Cl147": "Zr145 2.46"}, "bader_charges_e": {"O122": -1.36, "O135": -1.33, "Zr145": 2.51, "Cl147": -0.67, "sum over the atoms from the gas": -0.15}, "gap_eV": {"r²SCAN+rVV10": 4.09, "HSE06-D3(BJ)": 5.18}, "dipole_e_Å": -0.68, "other_bonds_since_the_reactants": "Hf116–Cl149, O122–Zr145, O131–H137 and O135–Zr145 formed, and O135–H137 parted"}, {"state": "the surface after the step", "is": "a minimum", "lengths_Å": {"Zr145–O130": 2.09}, "stiff_vibrations_per_cm": [3726, 3806], "bonded_neighbours_Å": {"O130": "H142 0.97, Zr145 2.09, Hf103 2.20", "O134": "H138 0.96, Zr145 2.07, Hf112 2.17", "Zr145": "O134 2.07, O130 2.09, O109 2.16, Cl148 2.39, Cl149 2.52, Cl146 2.54"}, "bader_charges_e": {"O130": -1.31, "O134": -1.32, "Zr145": 2.58}, "gap_eV": {"r²SCAN+rVV10": 4.25, "HSE06-D3(BJ)": 5.36}, "band_edges_from_the_vacuum_eV": {"r²SCAN+rVV10": {"highest_filled": -7.44, "lowest_empty": -3.19}, "HSE06-D3(BJ)": {"highest_filled": -8.18, "lowest_empty": -2.82}}, "dipole_e_Å": -0.63, "other_bonds_since_the_reactants": "O109–Zr145, Hf115–Cl146 and O134–Zr145 formed"}, {"state": "the leaving gas", "is": "a molecule of HCl", "lengths_Å": {"H140–Cl147": 1.28}, "stiff_vibrations_per_cm": [2972], "bonded_neighbours_Å": {"H140": "Cl147 1.28", "Cl147": "H140 1.28"}, "bader_charges_e": {"H140": 0.29, "Cl147": -0.29}, "homo_lumo_gap_eV": {"r²SCAN+rVV10": 7.79, "HSE06-D3(BJ)": 8.31}}]}, "structures": {"about": "Positions in Å of the reacting groups and the atoms that hold them, with the vacuum along +z. The slab is periodic in its plane, so two bonded atoms may be printed a cell apart. The minima and saddles are r²SCAN+rVV10's.", "the surface before the step": "Hf103 1.99 5.65 14.79; O109 0.00 5.10 14.90; Hf112 -1.14 6.90 14.97; Hf115 -1.27 3.51 15.09; O130 1.66 5.39 16.84; O134 -0.45 6.92 17.15; H138 0.36 6.32 17.19; H140 -0.09 7.82 17.25; H142 2.45 5.38 17.39", "the surface after the step": "Hf103 2.07 5.69 14.76; O109 0.21 5.08 15.60; Hf112 -1.14 7.04 14.99; Hf115 -1.29 3.46 15.22; O130 2.13 6.28 16.88; O134 -0.75 7.04 17.12; H138 -0.67 7.90 17.55; H142 2.95 5.95 17.28; Zr145 0.41 5.43 17.72; Cl146 -1.53 3.79 17.92; Cl148 0.44 6.46 19.87; Cl149 2.02 3.61 18.38"}, "notes_on_the_results": {"doubts": ["By the adsorbed complex, O135–H137 parted too. The equation doesn't show that, and the energies include it."]}, "run_times": ["search for the step's paths with the learned potential PET-MAD and D3(BJ) (149 atoms): 6,814 s on 16 vCPUs (AMD EPYC).", "first guesses at the step's saddles with the learned potential PET-MAD and D3(BJ) (149 atoms): 490 s on 16 vCPUs (AMD EPYC).", "searches for saddles and their ends with a learned potential, and not DFT, 3 runs (149 atoms): 58 to 381 s each on one shared H100.", "turning groups about their bonds, with no energies: 3 s on 4 vCPUs (Intel Xeon).", "relaxations with a learned potential, and not DFT, 2 runs (147 to 149 atoms): 58 to 69 s each on one shared H100.", "checks of the proposed structures with the learned potential PET-MAD and D3(BJ), 2 runs (149 atoms): 47 to 672 s each on 8 vCPUs (AMD EPYC, Intel Xeon).", "r²SCAN+rVV10 relaxation in VASP, with the learned potential PET-MAD choosing the steps, 10 runs (144 to 149 atoms): 497 to 1,380 s each on 32 vCPUs (AMD EPYC, Intel Xeon).", "r²SCAN+rVV10 single point in VASP, after a rough start in RPBE, 10 runs (144 to 149 atoms): 332 to 662 s each on 32 vCPUs (AMD EPYC, Intel Xeon).", "r²SCAN+rVV10 relaxation of a molecule in VASP, with the learned potential PET-MAD choosing the steps, 2 runs (2 to 5 atoms): 55 to 318 s each on 8 vCPUs (AMD EPYC, Intel Xeon).", "r²SCAN+rVV10 single point of a molecule in VASP, after a rough start in RPBE, 2 runs (2 to 5 atoms): 85 to 165 s each on 8 vCPUs (AMD EPYC).", "r²SCAN+rVV10 search for saddles and their ends in VASP, with the learned potential PET-MAD choosing the steps (149 atoms): 86,758 s on 32 vCPUs (AMD EPYC).", "search for the lowest product with the learned potential PET-MAD and D3(BJ) (149 atoms): 448 s on 16 vCPUs (AMD EPYC).", "relaxations with the learned potential PET-MAD and D3(BJ) (147 atoms): 271 s on 16 vCPUs (AMD EPYC).", "rev-vdW-DF2 single point of a molecule in VASP, after a rough start in RPBE, 2 runs (2 to 5 atoms): 34 to 103 s each on 8 vCPUs (AMD EPYC).", "RPBE single point of a molecule in VASP, after a rough start in RPBE, 2 runs (2 to 5 atoms): 11 to 34 s each on 8 vCPUs (AMD EPYC, Intel Xeon).", "HSE06-D3(BJ) single point of a molecule in VASP, after a rough start in RPBE, 2 runs (2 to 5 atoms): 17 to 48 s each on 8 vCPUs (AMD EPYC, Intel Xeon).", "rev-vdW-DF2 single point in VASP, after a rough start in RPBE, 3 runs (144 to 149 atoms): 440 to 1,135 s each on 16 vCPUs (AMD EPYC).", "RPBE single point in VASP, after a rough start in RPBE, 3 runs (144 to 149 atoms): 298 to 777 s each on 16 vCPUs (AMD EPYC, Intel Xeon).", "HSE06-D3(BJ) single point in VASP, after a rough start in RPBE, 3 runs (144 to 149 atoms): 2,076 to 2,601 s each on 32 vCPUs (AMD EPYC, Intel Xeon).", "r²SCAN+rVV10 force constants by finite differences in VASP, 3 runs (144 to 149 atoms): 6,579 to 9,684 s each on 32 vCPUs (AMD EPYC).", "r²SCAN+rVV10 force constants by finite differences in VASP, 2 runs (2 to 5 atoms): 314 to 1,954 s each on 8 vCPUs (AMD EPYC)."]}